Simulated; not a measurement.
{"formula": "AgHfF6", "space_group": "Fm-3m", "property": "refractive index and optical absorption", "method": {"name": "r²SCAN by independent particles, moved to HSE06's gap, without excitons, local fields, phonons or spin–orbit coupling", "program": "dft", "known_error": "We have no test on magnets, and in our tests on 54 other crystals with direct gaps over 1.2 eV, it missed the refractive index measured below the gap by 3% on average."}, "notes": ["The onsets share the error of HSE06's gap. We have no test on such magnets, and in our tests on 44 magnetic insulators of 3d metals HSE06 missed the measured gap by 0.7 eV on average.", "Coordinates of k are in the reciprocal axes of the conventional cell.", "The remaining notes are on the crystal's structure and ground state.", "r²SCAN can choose the wrong magnetic order, or give one to a crystal that really has none."], "caution": "Some of these results are doubtful; see the notes after them.", "values": {"refractive_index_at_long_wavelengths": 1.53, "electronic_permittivity": 2.33, "refractive_index_at_589_nm": 1.63, "abbe_number": null, "onset_of_direct_absorption_at_1_per_μm_eV": 2.5, "onset_above_band_gap_eV": 0.24, "onset_of_direct_absorption_at_10_per_μm_eV": 2.66, "direct_absorption_at_589_nm_per_μm": 0, "efficiency_of_an_ideal_solar_cell_0.5_μm_thick_by_direct_absorption_percent": 9.5}, "structure": {"cell": {"a": 8.409}, "sites": [["Ag", "4a", 0, 0, 0], ["Hf", "4b", 0.5, 0.5, 0.5], ["F", "24e", 0.2621, 0, 0]], "relaxed_in": "r²SCAN", "starting_structure": "a calculated one from the Open Quantum Materials Database"}, "ground_state": {"method": "r²SCAN", "program": "dft", "energy_above_hull_meV_per_atom": 82, "magnetic_order": "ferromagnetic", "kind_of_order_is_decided_in_this_method": false}, "notes_on_the_results": {"notes": ["Every transition is moved up by 1.93 eV, which makes the least direct gap 2.49 eV, as in HSE06. The band gap in HSE06 is 2.26 eV, and without phonons nothing is absorbed between the two.", "The transition across r²SCAN's least direct gap, at a point near k = (0.49, 0.49, 0), is forbidden or nearly so: its Kane energy 2|p|²/m is under 0.01 eV. No transition at that point up to 3.0 eV higher has a mean Kane energy of 1 eV.", "Some polarisation reaches 1 per μm at 2.49 eV, and at 2.75 eV all of them do, a spread of 0.25 eV.", "Up to 9 eV, the mean ε₂, smoothed by 0.1 eV, has peaks of 1.8 at 2.8 eV, 0.63 at 5.6 eV and 1.8 at 6.4 eV.", "The mean index rises by 0.3431 from 656 to 486 nm, for an Abbe number of 1.8, which doesn't count, since the crystal absorbs at or near those wavelengths.", "Sunlight (AM1.5G) offers 9.6 mA/cm² above the band gap of 2.26 eV, of which a film 500 nm thick on a mirror, with no reflection at its front, absorbs 5.3 by direct transitions. With only the radiative loss of a perfect absorber with that gap, a film's efficiency would be 9.5%. That is as uncertain as the absorption near the edge.", "The shift exceeds the gap that it corrects, so the strength of the absorption near the edge is uncertain. Where that absorption is strong, the index is uncertain too, even at long wavelengths. In a magnet one shift for all transitions is crude, and those within an ion's own shell, which colour many such crystals, are missing. Its magnetic order, with its orbitals, has less symmetry than the given structure, and so adds to any difference between polarisations. Domains, or warmth, would average that part out.", "The order of its spins splits polarisations that the given structure makes alike, so the spread of the onsets is unsure, and the birefringence may owe something to that order.", "The remaining notes are on the crystal's structure and ground state.", "Another structure of this formula, one built by analogy with a form of AgTiF₆, in space group P-1, lies 14 meV per atom below the crystal.", "The magnetic order is undecided, since the lowest states are too close to rank with confidence.", "A distortion to a lower symmetry strains the crystal by up to 2.8% and shifts atoms by up to 0.08 Å, which is averaged out in the structure that is given.", "Without a U, the gap in r²SCAN of a compound with moments on an open d shell can be several times too narrow."]}, "run_times": {"this_property": ["HSE06 single point with band energies (8 atoms, 75 k-points, bands at 6 k-points, spin-polarised): 34 s on 16 vCPUs (AMD EPYC).", "r²SCAN single point with independent-particle optics, 2 runs (8 atoms, 7×7×7 k-mesh, spin-polarised): 37 s (1 k-point for the optics, 17 empty bands) and 2.7 min (35 empty bands, k·p interpolation between the k-points) on 4 vCPUs (AMD EPYC).", "Together these used 22 vCPU-minutes."]}}